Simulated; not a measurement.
{"formula": "Sr2InSbTe5", "space_group": "Cmc2_1", "property": "orbital make-up of the electronic states", "method": {"name": "r²SCAN+rVV10, with Löwdin's projections of the states", "program": "our DFT code", "known_error": "In our tests on 61 crystals, our DFT code and VASP agreed within 0.05 eV on a centre and 1 point on a share nine times in ten, but another choice of orbitals often changes a share by 10 to 60% of itself, and typically moves a centre by 0.1 eV, or by 0.3 for an early metal's d and 0.7 for a metal's p."}, "notes": ["Our DFT code projects the states on free atoms' orbitals, made orthogonal by Löwdin's method, and our own script averages over energy, so counts and shares are approximate.", "A shell's centre is the mean energy of the middle 80% of its filled states, over all its element's atoms, and its marks are the means around their 10% and 90% points. Its count includes its share of the bonds, so a formally empty shell has one too.", "Energies are from the valence-band top, and states are counted down to −17 eV. A shell may have gaps between its marks, so its centre is a mean and needn't be a level. Weight in a distant band can pull a mark far out, and the centre too.", "The shares of the highest filled and the lowest empty state are means over any states that are degenerate with them. Those within 0.3 eV can differ, since a flatter band nearby can outweigh that state.", "The rest of the states lies in shells that aren't named, such as most elements' outer s, or in no orbital, as between the atoms. Most metals' empty p shells aren't projected on, so their neighbours' counts and shares take in part of that weight.", "The empty d shell of Sr is projected on for the shares, and not for the counts.", "The d shell of Sr is wide enough to take in part of the neighbours' states, so its weight in the filled states can be too high.", "These states are calculated without spin–orbit coupling, which would split In 5p, Sb 5p and Te 5p.", "The remaining notes are on the crystal's structure and ground state.", "Without spin–orbit coupling, a narrow gap in r²SCAN+rVV10 of a compound of Sb, Te, Hg or Tl can be too wide as well as too narrow."], "values": {"filled_shells": {"In 5s": {"electrons_per_atom": 1.1, "centre_eV": -6.19, "lower_mark_eV": -11.4, "upper_mark_eV": -3.3}, "In 5p": {"electrons_per_atom": 1.8, "centre_eV": null, "lower_mark_eV": null, "upper_mark_eV": -1.3}, "Sb 5s": {"electrons_per_atom": 1.9, "centre_eV": -8.61, "lower_mark_eV": -12.0, "upper_mark_eV": -1.4}, "Sb 5p": {"electrons_per_atom": 2.7, "centre_eV": null, "lower_mark_eV": null, "upper_mark_eV": -1.7}, "Te 5s": {"electrons_per_atom": 1.8, "centre_eV": -10.75, "lower_mark_eV": -11.7, "upper_mark_eV": -7.7}, "Te 5p": {"electrons_per_atom": 4.7, "centre_eV": -2.16, "lower_mark_eV": -4.4, "upper_mark_eV": -0.8}}, "shares_within_0.3_eV_of_the_valence_band_top_percent": {"Te 5p": 76, "Sb 5s": 11, "Sb 5p": 4, "Sr 4d": 4, "In 5p": 2, "Te 5s": 1, "the rest": 2}, "shares_within_0.3_eV_of_the_conduction_band_bottom_percent": {"Te 5p": 31, "In 5s": 22, "Sb 5p": 22, "Te 5s": 8, "Sr 4d": 6, "In 5p": 4, "Sb 5s": 1, "the rest": 6}, "shares_of_the_highest_filled_state_percent": {"Te 5p": 76, "Sb 5s": 13, "Sr 4d": 3, "Sb 5p": 3, "In 5p": 2, "Te 5s": 1, "the rest": 2}, "shares_of_the_lowest_empty_state_percent": {"In 5s": 36, "Te 5p": 33, "Te 5s": 11, "Sb 5p": 6, "Sr 4d": 5, "In 5p": 4, "the rest": 5}}, "structure": {"cell": {"a": 4.462, "b": 19.882, "c": 13.772}, "sites": [["Sr", "4a", 0, 0.1114, 0], ["Sr", "4a", 0, 0.1277, 0.3703], ["In", "4a", 0, 0.4361, 0.2382], ["Sb", "4a", 0, 0.216, 0.6605], ["Te", "4a", 0, 0.048, 0.6178], ["Te", "4a", 0, 0.2799, 0.0119], ["Te", "4a", 0, 0.3056, 0.3228], ["Te", "4a", 0, 0.3594, 0.6824], ["Te", "4a", 0, 0.4959, 0.9115]], "relaxed_in": "r²SCAN+rVV10", "starting_structure": "a calculated one from the Alexandria database"}, "ground_state": {"method": "r²SCAN+rVV10", "program": "our DFT code", "energy_above_hull_meV_per_atom": 17, "magnetic_order": "none"}, "notes_on_the_results": {"notes": ["Part of In 5p lies far down, among the s bands, which pull its lower mark down to −11.1 eV, and can pull its centre too, which comes out at −4.87 eV, so neither is given as a value.", "Part of Sb 5p lies far down, among the s bands, which pull its lower mark down to −9.0 eV, and can pull its centre too, which comes out at −3.79 eV, so neither is given as a value."]}, "run_times": {"this_property": ["Our DFT code, r²SCAN+rVV10 single point with density of states, 2 runs (18 atoms, 147 k-points, 676-point k-mesh for the density of states): 4.3 to 4.4 min each on 16 vCPUs (AMD EPYC).", "Of these, the runs added for the analysis of the shells (methods run: r²SCAN+rVV10) used 69 vCPU-minutes.", "Of these, the runs added for the analysis of the band edges (methods run: r²SCAN+rVV10) used 70 vCPU-minutes.", "A calculation may also rest on runs that weren't added for it."]}}